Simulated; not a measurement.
{"step": "Mo(C6H6)2* → Mo(C6H6)* + C6H6*", "covered_by": "H*, 8 in the cell, or 4.8 a nm²", "abbreviations": {"C6H6": "benzene, C6H6"}, "face": "tetragonal MoSi₂(112)", "about": "Part of a network of reactions for the thermal atomic layer deposition of MoSi2 on itself. The slab was cut from the crystal at rev-vdW-DF2's lattice (a = 3.215, c = 7.867 Å), and is 8.3 Å thick, with its lowest 57% of atoms held and Si outermost. In rev-vdW-DF2 it had the lowest surface energy of 19 endings of 9 low-index faces that aren't polar, each in its smallest cell, at chemical potentials midway between those of the film's equilibria with its two neighbouring solids. In rev-vdW-DF2's tests of this slab with Cl, CO and an adatom, a finer k-mesh than the energies' moved an energy of adsorption by up to 0.02 eV (1.8%), a wider cell (where the site was the same) by 0.03 eV (2.3%), and more held layers by 0.09 eV (7.4%), where the percentages are of those energies' mean size. Its outer atoms shift off their symmetric places, in patterns that lie within 0.02 eV a cell of one another. The film is taken to be this form of the crystal, though it may grow in another, or be amorphous.", "method": "Plane-wave PAW DFT in our DFT code. rev-vdW-DF2 made the structures and vibrations, from starts that learned potentials proposed, and r²SCAN+rVV10, optB88-vdW and RPBE are single points on those structures. optB88-vdW is close kin to rev-vdW-DF2, so their agreement shows little. RPBE has no dispersion, so it binds large fragments too weakly, to the slab and to each other. A star marks what is adsorbed. Energies are electronic, with no zero-point energy unless they say so. PET-MAD ran with D3 dispersion. The slab is Mo32Si80, with its lowest 64 atoms held, in a cell of 1.65 nm² by 27.5 Å, with a dipole correction. Its k-mesh is 2×2 shifted for structures and 2×2 shifted for energies, which are extrapolated from a Gaussian smearing of 0.2 eV. Each energy had a search for lower electronic states. rev-vdW-DF2's also tested for a magnet, and the other methods have spin only where it found one. In a bond or a structure the slab's atoms are marked (s) and the layer's (l), and z is from the slab's highest atom under the layer alone. Atoms count as bonded within 1.22 times the sum of their covalent radii plus 0.1 Å, and hollows of different stacking aren't told apart. Wavenumbers are with the slab held still, so by the reduced mass the stretch of a bond to one of its atoms is too low, by up to about half where that atom is much the lighter. The layer is held still too, so the stretch of a heavy atom's bond to one of its light atoms can be several times too low. The layer's copies are spectators, and whatever the equation names is added to them. Every structure has that same count, which stay whole on the slab but are arranged anew, and its energy is taken against the layer alone, as its own search arranged it, which needn't be the lowest way. What is added can squeeze the spectators into the rest of a small cell, which can cost more than on a wide face at this coverage. Only a metal atom that is added, bare or in a complex, may bond to spectators, and not if one of its ligands is their like. Any other bond to one counts as another species, and so as another step. Whether such a layer would form, or last at a process's temperature, isn't tested here. Each reactant and product is at its lowest found, in a cell of its own with the whole layer. But Mo(C6H6)2* was sought by landing the free molecule, so a lower form may lie behind a barrier. A path may pass through such a form, and the values still count from the given one.", "the_layer_alone_in_rev-vdW-DF2": {"copies_by_their_bonds": {"H to 1 Si": 7, "H to 1 Mo and 1 Si": 1}}, "search": "The learned potential PET-MAD began 64 scans, tried tops in 80 further arrangements of the spectators, and refined the lowest. DFT tried 4 of its lowest paths, and a lower one may exist. Moves between sites, of the spectators too, are taken to be faster than the step.", "known_errors": ["Against 15 barriers of small molecules on Ru, Rh, Ir and NiAl, derived from measurements (three are those of functionals that match molecular beams, one of them RPBE), the mean absolute error was 0.41 eV (46% of the mean size) in rev-vdW-DF2, 0.50 (55%) in r²SCAN+rVV10, 0.35 (39%) in optB88-vdW and 0.16 (18%) in RPBE. On average rev-vdW-DF2 put the 7 from the gas 0.56 eV (77%) too low, the 5 splittings on the surface 0.29 eV (31%) too low and the 3 recombinations 0.28 eV (22%) too high. In rev-vdW-DF2, 29 differences between them of over 0.2 eV (0.87 on average) were 58% off, and 86% had the right sign. So rev-vdW-DF2 missed our pass mark (0.2 eV and 25%, with differences under 50% off and 85% right in sign). RPBE met it. Trends between faces are barely tested. No measured case had a halogen, a precursor or a large ligand, or was on Mo or a silicide.", "In all 26 whole reactions that were checked against tabulated enthalpies (of metal halides, carbonyls and RuO₄), all four methods put the way from the gaseous precursor to the film too far uphill, by a mean 1.6 to 1.9 eV a molecule (47% to 57% of the mean size). Their spread doesn't show this error, and how it's shared among the steps is unknown.", "That check is of clean faces. Among spectators only two values were checked, water's binding among O on Ru and CO's barrier to burning among O on Rh (with 0.44 of a layer, against the measured 0.5), and the mean absolute error was 0.18 eV (20% of the mean size) in rev-vdW-DF2, 0.33 (37%) in r²SCAN+rVV10, 0.18 (21%) in optB88-vdW and 0.27 (30%) in RPBE. These are too few for a pass.", "A lower arrangement may exist. A fragment that is no step's reactant has seldom had such a start.", "Of 161 random states and tops on covered faces, a search twice as long from another seed found one lower by over 0.1 eV for 29 (18%), by 1.12 eV at most, and only a higher one for 25. It found one for 1 of the 2 that had none.", "In 14 random cases with no spin in the narrower cells, VASP's r²SCAN+rVV10 gave the saddles' heights over their two ends within 0.008 eV of this program's on average (1.0% of their mean size), and 0.04 eV at worst."], "outcome": "On the lowest proposed path DFT couldn't converge this step's saddle, so the barrier is only an estimate, which may be too high or too low. The top is no stationary point: DFT relaxed it with its reacting coordinates held where PET-MAD's path was highest, and with springs on any other bond within the adsorbate that was about to part. Its distances from the slab were held too, as a first relaxation slid away from that point or was otherwise unsound. ", "in_rev-vdW-DF2": {"apart": {"Mo(C6H6)2*": "no bond to the slab"}, "at_the_top": {"bonds_to_the_slab_Å": {"C8–Si(s)": [2.01]}, "own_bonds_Å": {"C2–C4": 1.37, "Mo1–C6": 2.16, "C4–C6": 1.43, "Mo1–C8": 2.47, "C6–C8": 1.5, "Mo1–H9": 2.1, "C8–H9": 1.15, "C8–C10": 1.47, "C2–C12": 1.43, "C10–C12": 1.36, "Mo1–C14": 2.23, "Mo1–C16": 2.2, "C14–C16": 1.43, "Mo1–C18": 2.18, "C16–C18": 1.44, "Mo1–C20": 2.19, "C18–C20": 1.43, "Mo1–C22": 2.17, "C20–C22": 1.44, "Mo1–C24": 2.23, "C14–C24": 1.43, "C22–C24": 1.42}, "bader_charge_e": -0.02, "bader_charges_e": {"Mo1": 1.2, "C2": -0.01, "C4": -0.03, "C6": -0.25, "C8": -0.57, "C10": -0.03, "C12": -0.01, "C14": -0.12, "C16": -0.13, "C18": -0.14, "C20": -0.15, "C22": -0.16, "C24": -0.13}, "work_function_eV": {"the_layer_alone": 4.91, "with_it": 3.97}, "wavenumbers_cm-1": "9 38 43 55 64 72 93 108 139 160 221 301 360 381 402 438 441 461 500 556 569 585 606 617 666 712 765 783 786 801 808 837 846 850 881 900 935 953 956 969 975 983 988 991 1010 1102 1109 1121 1123 1161 1170 1291 1291 1306 1374 1387 1390 1395 1432 1446 1450 1492 1594 2469 2828 3053 3067 3076 3082 3086 3089 3091 3099 3105 3110", "to_the_nearest_spectators_Å": ["Mo1–H(l) 2.14", "H15–H(l) 2.31", "H7–H(l) 2.37"]}}, "notes": ["The clean face's top is no saddle."], "run_times": ["a search for a fragment's layers with the learned potential PET-MAD (151 atoms): 2,622 s on 16 vCPUs (AMD EPYC).", "anneals by molecular dynamics, and relaxations with a learned potential, and not DFT (120 atoms): 87 s on one shared H100.", "relaxations with a learned potential, and not DFT (120 atoms): 2 s on one shared H100.", "rev-vdW-DF2 relaxation of a slab in our DFT code, 4 runs (120 atoms): 91 to 172 s each on 16 vCPUs (AMD EPYC, Intel Xeon).", "rev-vdW-DF2 single point on a slab in our DFT code, with a search for lower electronic states, 4 runs (120 to 145 atoms): 25 to 256 s each on 16 vCPUs (AMD EPYC, Intel Xeon).", "a search for a fragment's poses with the learned potential PET-MAD (137 atoms): 1,403 s on 16 vCPUs (AMD EPYC).", "a search for a step's saddles with the learned potential PET-MAD, 2 runs (137 to 145 atoms): 6,941 to 7,900 s each on 16 vCPUs (AMD EPYC, Intel Xeon).", "a search for a fragment's poses among spectators with the learned potential PET-MAD (145 atoms): 414 s on 16 vCPUs (AMD EPYC).", "rev-vdW-DF2 search for a saddle and its ends in our DFT code, with the learned potential PET-MAD choosing the steps (145 atoms): 9,548 s on 16 vCPUs (Intel Xeon).", "r²SCAN+rVV10 single point on a slab in our DFT code, with a search for lower electronic states, 2 runs (120 to 145 atoms): 76 to 114 s each on 16 vCPUs (AMD EPYC).", "optB88-vdW single point on a slab in our DFT code, with a search for lower electronic states, 2 runs (120 to 145 atoms): 56 to 83 s each on 16 vCPUs (Intel Xeon).", "RPBE single point on a slab in our DFT code, with a search for lower electronic states, 2 runs (120 to 145 atoms): 30 to 77 s each on 16 vCPUs (AMD EPYC, Intel Xeon).", "rev-vdW-DF2 relaxation of a held top in our DFT code, with the learned potential PET-MAD choosing the steps (145 atoms): 205 s on 16 vCPUs (AMD EPYC).", "rev-vdW-DF2 force constants of an adsorbate by finite differences in our DFT code, 5 runs (145 atoms): 602 to 2,172 s each on 16 vCPUs (AMD EPYC, Intel Xeon)."]}